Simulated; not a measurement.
{"formula": "Sc2GaSn", "space_group": "P2_1/m", "property": "orbital make-up of the electronic states", "method": {"name": "r²SCAN, with Löwdin's projections of the states", "program": "our DFT code", "known_error": "In our tests on 61 crystals, our DFT code and VASP agreed within 0.05 eV on a centre and 1 point on a share nine times in ten, but another choice of orbitals often changes a share by 10 to 60% of itself, and typically moves a centre by 0.1 eV, or by 0.3 for an early metal's d and 0.7 for a metal's p."}, "notes": ["Our DFT code projects the states on free atoms' orbitals, made orthogonal by Löwdin's method, and our own script averages over energy, so counts and shares are approximate.", "A shell's centre is the mean energy of the middle 80% of its filled states, over all its element's atoms, and its marks are the means around their 10% and 90% points. Its count includes its share of the bonds, so a formally empty shell has one too.", "Energies are from the Fermi level, and states are counted down to −17 eV. A shell may have gaps between its marks, so its centre is a mean and needn't be a level. Weight in a distant band can pull a mark far out, and the centre too.", "Densities of states are of both spins, and are converged to about 5%, except beside narrow peaks and in dips. Those at the Fermi level are averaged over about 0.1 eV, so beside a steep edge they take in its tail.", "The rest of the states lies in shells that aren't named, such as most elements' outer s, or in no orbital, as between the atoms. Most metals' empty p shells aren't projected on, so their neighbours' counts and shares take in part of that weight.", "The d shell of Sc is wide enough to take in part of the neighbours' states, so its weight in the filled states and at the Fermi level can be too high.", "These states are calculated without spin–orbit coupling, which would split Sn 5p."], "values": {"filled_shells": {"Sc 3d": {"electrons_per_atom": 1.8, "centre_eV": -1.45, "lower_mark_eV": -5.0, "upper_mark_eV": -0.2}, "Ga 4s": {"electrons_per_atom": 1.2, "centre_eV": -6.35, "lower_mark_eV": -9.2, "upper_mark_eV": -2.8}, "Ga 4p": {"electrons_per_atom": 2.6, "centre_eV": -2.32, "lower_mark_eV": -6.6, "upper_mark_eV": -0.7}, "Sn 5s": {"electrons_per_atom": 1.3, "centre_eV": -7.72, "lower_mark_eV": -9.5, "upper_mark_eV": -4.2}, "Sn 5p": {"electrons_per_atom": 3.1, "centre_eV": -2.63, "lower_mark_eV": -5.9, "upper_mark_eV": -1.0}}, "states_at_the_fermi_level_per_eV_per_atom": 0.67, "mean_states_per_eV_per_atom_in_ranges_from_the_fermi_level": {"−1.5 to 0 eV": 0.64, "−0.3 to 0 eV": 0.76, "0 to 0.3 eV": 0.6, "0 to 1.5 eV": 0.59}, "shares_at_the_fermi_level_percent": {"Sc 3d": 76, "Ga 4p": 11, "Sn 5p": 8, "the rest": 5}, "states_at_the_fermi_level_per_eV_per_atom_of_its_element": {"Sc 3d": 1.02, "Ga 4s": 0.009, "Ga 4p": 0.29, "Sn 5s": 0.008, "Sn 5p": 0.22}}, "structure": {"cell": {"a": 5.655, "b": 3.965, "c": 8.173, "beta": 107.72}, "sites": [["Sc", "2e", 0.1874, 0.25, 0.4268], ["Sc", "2e", 0.7212, 0.25, 0.94], ["Ga", "2e", 0.114, 0.25, 0.7935], ["Sn", "2e", 0.6127, 0.25, 0.2909]], "relaxed_in": "r²SCAN", "starting_structure": "a calculated one from the Alexandria database"}, "ground_state": {"method": "r²SCAN", "program": "our DFT code", "energy_above_hull_meV_per_atom": 26, "magnetic_order": "none"}, "notes_on_the_results": {"notes": ["Within 1.5 eV of the Fermi level the density of states, per eV and atom and averaged over about 0.1 eV, is highest (0.87) at −1.15 eV. It stays above half of that from −2.78 to −0.73 eV, which reaches beyond those 1.5 eV. Within 1.5 eV of the Fermi level it is lowest (0.40) at −0.60 eV."]}, "run_times": {"this_property": ["Our DFT code, r²SCAN single point with density of states (8 atoms, 315 k-points, 1,836-point k-mesh for the density of states): 24 s on 16 vCPUs (AMD EPYC)."]}}